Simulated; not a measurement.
{"formula": "KZnInCl4", "space_group": "P2_1/m", "property": "spin–orbit splittings at the band edges", "method": {"name": "r²SCAN with spin–orbit coupling", "program": "dft", "known_error": "In our tests on 11 semiconductors with no atom heavier than tellurium, r²SCAN's split-off energies were typically 5% under the measured ones (in Carrier and Wei, arXiv:cond-mat/0403409), while its gaps are usually too narrow, and its spin splittings have had only one test against measurement (Sakano et al., arXiv:1205.3005)."}, "notes": ["The bands, and so the gap, were made self-consistent with spin–orbit coupling, with no atom moved.", "The crystal has an inversion, which with time reversal keeps every level twofold, so no band's spins are split.", "Coordinates of k are in the reciprocal axes of the conventional cell.", "The remaining notes are on the crystal's structure and ground state.", "The gap of a halide in r²SCAN+rVV10 is typically 25 to 35% too narrow, by our tests."], "values": {"r²SCAN_gap_without_the_coupling_eV": 3.89, "r²SCAN_gap_with_the_coupling_eV": 3.87, "valence_top_at": "near k = (0, 0.48, 0.5)", "conduction_bottom_at": "zone-boundary point k = (0, 0, 0.5)", "valence_spin_splitting_meV": 0, "valence_spin_splitting_coefficient_α_eV_Å": 0, "conduction_spin_splitting_meV": 0, "conduction_spin_splitting_coefficient_α_eV_Å": 0}, "structure": {"cell": {"a": 6.607, "b": 6.912, "c": 8.938, "beta": 109.85}, "sites": [["K", "2e", 0.198, 0.25, 0.0321], ["Zn", "2e", 0.7996, 0.25, 0.2195], ["In", "2e", 0.2981, 0.25, 0.5766], ["Cl", "2e", 0.5709, 0.25, 0.3549], ["Cl", "2e", 0.6349, 0.25, 0.9522], ["Cl", "4f", -0.028, 0.495, 0.718]], "relaxed_in": "r²SCAN+rVV10", "starting_structure": "a calculated one from the Alexandria database"}, "ground_state": {"method": "r²SCAN+rVV10", "program": "dft", "energy_above_hull_meV_per_atom": 10, "magnetic_order": "none"}, "notes_on_the_results": {"notes": ["Without the coupling, neither edge is a threefold level that lies clear of the other bands, so no split-off energy is given."]}, "run_times": {"this_property": ["r²SCAN single point, 2 runs (14 atoms): 20 s (24 k-points) and 46 s (96 k-points) on 4 vCPUs (Intel Xeon).", "r²SCAN single point with band energies, 2 runs (14 atoms, 24 k-points): 9 s (bands at 47 k-points) and 13 s (bands at 86 k-points) on 16 vCPUs (Intel Xeon).", "r²SCAN single point with band energies (14 atoms, 24 k-points, bands at 10 k-points): 26 s on 4 vCPUs (Intel Xeon).", "r²SCAN+SOC single point with band energies (14 atoms, 24 k-points, with a search for the band edges over many further k-points): 15 s on 16 vCPUs (Intel Xeon).", "Together these used 16 vCPU-minutes."]}}